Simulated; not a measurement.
{"formula": "CoPaI6", "space_group": "P-31m", "property": "magnetic ground state among collinear orders", "method": {"name": "r²SCAN+U+rVV10 (U = 2.3 eV on Co)", "program": "dft", "known_error": "On oxides and halides with a U in our tests, it told rightly whether a magnet has a net moment or is an antiferromagnet in 158 of 184, missed measured ordered moments by 0.3 μB on average, and gave an order to 10 of 11 that really have none."}, "notes": ["The moments are spins alone, and a site's is that within a sphere whose radius is about 0.4 of its atom's shortest bond.", "The values with spin–orbit coupling rest on a further run, with no atom moved and the spins started along c. All the others leave it out.", "Few compounds of Pa have been made, so a missing competing phase is likelier than usual.", "In our tests on five chlorides and bromides, the gap in r²SCAN with a U was up to 1.5 eV too narrow.", "With spin–orbit coupling a gap in r²SCAN+U+rVV10 is usually too narrow, so it needn't be nearer the real one than the gap without."], "caution": "Some of these results are doubtful; see the notes after them.", "values": {"magnetic_order": "antiferromagnetic", "kind_of_order_is_decided_in_this_method": false, "net_moment_μB_per_formula_unit": 0.0, "site_moments_μB": {"Co": [2.0, -2.0], "Pa": [0.06, -0.06]}, "with_spin_orbit": {"sizes_of_spin_moments_μB": {"Co": 1.98}}, "without_it_on_the_same_k_points": {"sizes_of_spin_moments_μB": {"Co": 2.0}}, "list_of_orders": [{"order": "the ground state's order (spins opposed in none of the Co–Co pairs at 6.71 Å and 2/3 at 7.27 Å)", "energy_meV_per_magnetic_atom": -0.6}, {"order": "parallel spins", "energy_meV_per_magnetic_atom": 0}, {"order": "spins opposed in half of the Co–Co pairs at 6.71 Å and 2/3 at 7.27 Å", "energy_meV_per_magnetic_atom": 1.7}, {"order": "spins opposed in all of the Co–Co pairs at 6.71 Å and none at 7.27 Å", "energy_meV_per_magnetic_atom": 3.5}]}, "structure": {"cell": {"a": 7.266, "c": 6.713}, "sites": [["Co", "1a", 0, 0, 0], ["Pa", "1b", 0, 0, 0.5], ["I", "6k", 0.3247, 0, 0.2387]], "relaxed_in": "r²SCAN+U+rVV10 (U = 2.3 eV on Co)", "starting_structure": "a calculated one from the Alexandria database"}, "ground_state": {"method": "r²SCAN+U+rVV10", "program": "dft", "energy_above_hull_meV_per_atom": 0}, "notes_on_the_results": {"notes": ["By their coarse meshes of k-points, the list's energies can be several meV off.", "The crystal's relaxation moved far from the starting structure.", "The crystal's relaxation began in space group P-1 with 8 atoms in the primitive cell, and ended within 0.03 Å of the higher symmetry of space group P-31m.", "The lowest calculated mixture of competing phases rests on the fitted energy of Co, with which that metal's compounds are usually off by 0.1 eV for each of its atoms, and seldom by over 0.3. Alloys and other metal-rich compounds of Co are left out in r²SCAN+U+rVV10, and one of them might lower the mixture.", "The magnetic order is undecided, since the lowest states are too close to rank with confidence. One of them has a net moment of 2.0 μB per formula unit, and the values are for another. Spins are parallel out to 6.71 Å, and opposed in 2/3 of the Co–Co pairs at 7.27 Å and in 2/3 at 9.89 Å. The spins form alternating (1 −1 0) layers, 6.3 Å apart. With its spins parallel, the net moment is 2.00 μB per formula unit, which counts the spin outside the spheres too.", "This is the lowest state found from ten collinear starts. The list's distances and energies, per Co, are from rougher runs with fewer k-points, on the structure relaxed from parallel spins. With the two compared states relaxed and with the full k-points, this state lies 0.5 meV per Co below parallel spins. The list leaves out further states, from +3.9 up.", "The ground state's band edges weren't searched for again with spin–orbit coupling, so its gap with that may be too wide."]}}